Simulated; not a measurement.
{"subject": "Diffusion of the O interstitial, at charge 0, along the (100) twin boundary of HfO2 (monoclinic)", "series": ["Interstitials diffusing along the (100) twin boundary of HfO2 (monoclinic), in which the moving element or its charge changes", "Diffusion of the O interstitial, at charge 0, along grain boundaries of HfO2 (monoclinic), in which the boundary changes"], "method": "Plane-wave PAW r²SCAN, at a cutoff of 540 eV, with no spin–orbit coupling, zero-point energy, tunnelling or entropy. The periodic cell has 288 sites and one defect, 10.6 Å from its images. Its size is fixed, as are the atoms at its second boundary, 15.1 Å away. The perfect crystal's cell has 240 sites, and meshes that are about as dense. A learned potential proposed the defect's forms and the hops between them, some of several atoms at once, within about 4.5 Å of the boundary. An optimiser of ours then relaxed on r²SCAN's forces the forms that might be lowest, and the forms and saddles of the lowest routes, aiming at 0.03 eV/Å, on 2 k-points and with a Gaussian smearing of 0.01 eV. Those runs had no spin. Hops in which atoms pass from site to site in a ring round the cell were left out. Each relaxed hop was traced from end to end, in steps that move no atom by more than about 0.7 Å, so a short one may have no points but its ends and its top. No frequencies were calculated. Each energy is a single point on 2 k-points, with a search for lower electronic states, extrapolated from a smearing of 0.01 eV. In the hybrids that search is the program's lighter one. The other methods are such single points on r²SCAN's deciding structures, on 2 k-points, scaled to their own volume of HfO2: HSE06 (510 eV, lengths × 1), DD-PBE0 (510 eV, lengths × 1.001) and PBEsol (510 eV, lengths × 0.9974). Lengths, charges and moments are r²SCAN's. DD-PBE0 is a dielectric-dependent hybrid, whose share of exact exchange, 0.22, is one over r²SCAN's electronic permittivity of the host. Levels are means over the k-points, counted from the perfect crystal's valence edge. One with little share near the defect is the host's. A route is a chain of hops that carries the defect on without end, at least partly along the named direction, and its migration barrier is its highest point over that defect's lowest form. Of the host's atoms only O was sent from site to site, so forms and routes with antisites weren't sought, though any that turned up count. They could raise or lower the barrier. The clean boundary has the crystal's composition, and a strongly bound defect may mean that a real one doesn't. Each migration barrier counts from the lowest state in its own cell, so where the boundary binds the mover it can have a higher one than the crystal and still carry more.", "known_errors": "In random cases with a gap, a second search, twice as hard and on another potential, changed the easiest direction's value by 0.14 eV on average (10% of the mean value), and by over 0.1 eV in 2 of 12, and the other direction's by 0.05 eV on average (3% of the mean value), and by over 0.1 eV in 1 of 10. In tests, mostly of metals' grain boundaries, a new search in a cell of about twice the area changed the easiest direction's value by 0.15 eV on average (8% of the mean value), and by over 0.1 eV in 7 of 12, and the other direction's by 0.13 eV on average (6% of the mean value), and by over 0.1 eV in 3 of 11. One ordered boundary or interface at 0 K isn't a real one, which is more disordered and has many routes.", "lab_check": "This sort missed its lab check, of migration barriers in oxides. The mean error of r²SCAN was 2.69 eV for 6 measured activation energies, none in HfO₂ (75% of their size, with all of ours too low). Differences between movers in one oxide were off by 2.33 eV, or 166% of their measured size. A measured one can include the cost of forming the defect, which a migration barrier doesn't.", "clean_boundary": {"method": "r²SCAN", "crystal": "monoclinic", "disorientation_deg": 180.0, "energy_J_m2": 0.073, "excess_volume_A": 0.02, "work_of_separation_J_m2": 3.77, "roomiest_hole_radius_A": 2.03, "roomiest_hole_radius_in_the_bulk_A": 2.03, "repeat_in_coincidence_cells": 1, "found_by": "A search of 1,603 trials on interatomic potentials, ranked by the learned PET-MAD, varied the grains' slide, the boundary's number of atoms and its repeat, at the crystal's composition. r²SCAN relaxed the lowest candidates, and this is the lowest of those that ended soundly, or the simplest that ties with it."}, "gap_of_the_perfect_crystal_eV": {"r²SCAN": 4.59, "HSE06": 5.68, "DD-PBE0": 6.15, "PBEsol": 4.0}, "in_the_perfect_crystal": [{"defect": "the O interstitial", "searched": {"PET-MAD": {"starts": 114, "forms": 6, "paths": 346}, "r²SCAN": {"forms": 5, "paths": 2, "further_tops_looked_at": 11}}, "forms": [{"form": "A", "O_atom_farthest_off_a_site": {"neighbours_A": {"O": [1.48]}, "next_atom_beyond_those_A": 2.18, "Voronoi_volume_A3": 10.8, "from_the_nearest_O_site_A": 0.8, "Bader_charge_e": -0.72}, "host_atoms_well_off_their_sites": 1, "levels": {"r²SCAN": {"highest_filled": {"eV": 0.13, "share_near_the_defect": 0.55}, "lowest_empty": {"eV": 4.66, "share_near_the_defect": 0.69}}, "HSE06": {"highest_filled": {"eV": 0.09, "share_near_the_defect": 0.39}, "lowest_empty": {"eV": 5.87, "share_near_the_defect": 0.05}}}, "over_the_lowest_form_eV": {"r²SCAN": 0.0}}, {"form": "B", "O_atom_farthest_off_a_site": {"neighbours_A": {"O": [1.44]}, "next_atom_beyond_those_A": 2.08, "Voronoi_volume_A3": 10.1, "from_the_nearest_O_site_A": 1.05, "Bader_charge_e": -0.65}, "host_atoms_well_off_their_sites": 1, "levels": {"r²SCAN": {"highest_filled": {"eV": -0.04, "share_near_the_defect": 0.06}, "lowest_empty": {"eV": 4.68, "share_near_the_defect": 0.04}}}, "over_the_lowest_form_eV": {"r²SCAN": 0.78}}, {"form": "C", "O_atom_farthest_off_a_site": {"neighbours_A": {"O": [1.42]}, "next_atom_beyond_those_A": 2.13, "Voronoi_volume_A3": 10.0, "from_the_nearest_O_site_A": 0.82, "Bader_charge_e": -0.71}, "host_atoms_well_off_their_sites": 1, "levels": {"r²SCAN": {"highest_filled": {"eV": -0.07, "share_near_the_defect": 0.1}, "lowest_empty": {"eV": 4.66, "share_near_the_defect": 0.07}}}, "over_the_lowest_form_eV": {"r²SCAN": 0.94}}, {"form": "D", "O_atom_farthest_off_a_site": {"neighbours_A": {"O": [1.47]}, "next_atom_beyond_those_A": 2.08, "Voronoi_volume_A3": 10.0, "from_the_nearest_O_site_A": 0.83, "Bader_charge_e": -0.76}, "host_atoms_well_off_their_sites": 1, "levels": {"r²SCAN": {"highest_filled": {"eV": -0.0, "share_near_the_defect": 0.23}, "lowest_empty": {"eV": 4.51, "share_near_the_defect": 0.79}}}, "over_the_lowest_form_eV": {"r²SCAN": 0.96}}], "main_hops": [{"hop": 1, "between_forms": ["A", "A"], "atoms_that_move_A": [["O", 1.93]], "O_at_the_top": {"neighbours_A": {"O": [1.78, 1.9], "Hf": [2.04]}, "next_atom_beyond_those_A": 2.38, "Voronoi_volume_A3": 10.7, "Bader_charge_e": -0.7}, "levels": {"r²SCAN": {"highest_filled": {"eV": 0.09, "share_near_the_defect": 0.51}, "lowest_empty": {"eV": 2.7, "share_near_the_defect": 0.94}}, "HSE06": {"highest_filled": {"eV": 0.2, "share_near_the_defect": 0.63}, "lowest_empty": {"eV": 3.94, "share_near_the_defect": 0.94}}}, "top_over_its_two_ends_eV": {"r²SCAN": [0.9, 0.9]}, "top_over_the_lowest_form_eV": {"r²SCAN": 0.9}}], "lowest_route_in_any_direction": {"hops_in_a_repeat": 2, "repeat_A": 5.29, "highest_hop": 1, "migration_barrier_eV": {"r²SCAN": 0.9, "HSE06": 1.25, "DD-PBE0": 1.2, "PBEsol": 0.76}}}], "at_the_boundary": [{"defect": "the O interstitial", "searched": {"PET-MAD": {"starts": 121, "forms": 8, "paths": 405}, "r²SCAN": {"forms": 7, "paths": 7, "further_tops_looked_at": 7}}, "forms": [{"form": "A", "O_atom_farthest_off_a_site": {"height_A": 1.95, "neighbours_A": {"O": [1.48]}, "next_atom_beyond_those_A": 2.17, "Voronoi_volume_A3": 10.8, "from_the_nearest_O_site_A": 0.84, "Bader_charge_e": -0.72}, "host_atoms_well_off_their_sites": 1, "levels": {"r²SCAN": {"highest_filled": {"eV": 0.18, "share_near_the_defect": 0.58}, "lowest_empty": {"eV": 4.69, "share_near_the_defect": 0.73}}, "HSE06": {"highest_filled": {"eV": 0.13, "share_near_the_defect": 0.48}, "lowest_empty": {"eV": 5.92, "share_near_the_defect": 0.02}}}, "over_the_lowest_form_eV": {"r²SCAN": 0.0}}, {"form": "B", "O_atom_farthest_off_a_site": {"height_A": 3.13, "neighbours_A": {"O": [1.48]}, "next_atom_beyond_those_A": 2.18, "Voronoi_volume_A3": 10.7, "from_the_nearest_O_site_A": 0.78, "Bader_charge_e": -0.72}, "levels": {"r²SCAN": {"highest_filled": {"eV": 0.17, "share_near_the_defect": 0.53}, "lowest_empty": {"eV": 4.67, "share_near_the_defect": 0.68}}}, "over_the_lowest_form_eV": {"r²SCAN": 0.07}}, {"form": "C", "O_atom_farthest_off_a_site": {"height_A": 1.46, "neighbours_A": {"O": [1.47]}, "next_atom_beyond_those_A": 2.14, "Voronoi_volume_A3": 9.8, "from_the_nearest_O_site_A": 1.4, "Bader_charge_e": -0.68}, "host_atoms_well_off_their_sites": 1, "levels": {"r²SCAN": {"highest_filled": {"eV": 0.23, "share_near_the_defect": 0.71}, "lowest_empty": {"eV": 4.55, "share_near_the_defect": 0.74}}}, "over_the_lowest_form_eV": {"r²SCAN": 0.19}}, {"form": "D", "O_atom_farthest_off_a_site": {"height_A": 1.2, "neighbours_A": {"O": [1.44]}, "next_atom_beyond_those_A": 2.12, "Voronoi_volume_A3": 10.3, "from_the_nearest_O_site_A": 1.03, "Bader_charge_e": -0.65}, "host_atoms_well_off_their_sites": 1, "levels": {"r²SCAN": {"highest_filled": {"eV": -0.01, "share_near_the_defect": 0.26}, "lowest_empty": {"eV": 4.74, "share_near_the_defect": 0.08}}}, "over_the_lowest_form_eV": {"r²SCAN": 0.7}}, {"form": "E", "O_atom_farthest_off_a_site": {"height_A": 3.83, "neighbours_A": {"O": [1.44]}, "next_atom_beyond_those_A": 2.08, "Voronoi_volume_A3": 10.2, "from_the_nearest_O_site_A": 1.04, "Bader_charge_e": -0.65}, "host_atoms_well_off_their_sites": 1, "levels": {"r²SCAN": {"highest_filled": {"eV": -0.04, "share_near_the_defect": 0.03}, "lowest_empty": {"eV": 4.73, "share_near_the_defect": 0.03}}}, "over_the_lowest_form_eV": {"r²SCAN": 0.81}}, {"form": "F", "O_atom_farthest_off_a_site": {"height_A": 0.44, "neighbours_A": {"O": [1.42]}, "next_atom_beyond_those_A": 2.02, "Voronoi_volume_A3": 9.5, "from_the_nearest_O_site_A": 0.8, "Bader_charge_e": -0.7}, "host_atoms_well_off_their_sites": 1, "levels": {"r²SCAN": {"highest_filled": {"eV": -0.05, "share_near_the_defect": 0.28}, "lowest_empty": {"eV": 4.68, "share_near_the_defect": 0.01}}}, "over_the_lowest_form_eV": {"r²SCAN": 1.08}}], "main_hops": [{"hop": 1, "between_forms": ["C", "A"], "atoms_that_move_A": [["O", 0.65]], "O_at_the_top": {"height_A": 1.46, "neighbours_A": {"O": [1.47]}, "next_atom_beyond_those_A": 2.14, "Voronoi_volume_A3": 9.8, "Bader_charge_e": -0.68}, "levels": {"r²SCAN": {"highest_filled": {"eV": 0.23, "share_near_the_defect": 0.79}, "lowest_empty": {"eV": 4.55, "share_near_the_defect": 0.75}}}, "top": "Its higher end, as no barrier was found between the two.", "top_over_its_two_ends_eV": {"r²SCAN": [0.0, 0.19]}, "top_over_the_lowest_form_eV": {"r²SCAN": 0.19}}, {"hop": 2, "between_forms": ["A", "A"], "atoms_that_move_A": [["O", 1.86]], "O_at_the_top": {"height_A": 2.25, "neighbours_A": {"O": [1.79, 1.9], "Hf": [2.03]}, "next_atom_beyond_those_A": 2.39, "Voronoi_volume_A3": 10.7, "Bader_charge_e": -0.7}, "levels": {"r²SCAN": {"highest_filled": {"eV": 0.11, "share_near_the_defect": 0.55}, "lowest_empty": {"eV": 2.67, "share_near_the_defect": 0.93}}, "HSE06": {"highest_filled": {"eV": 0.22, "share_near_the_defect": 0.64}, "lowest_empty": {"eV": 3.91, "share_near_the_defect": 0.94}}}, "top_over_its_two_ends_eV": {"r²SCAN": [0.83, 0.83]}, "top_over_the_lowest_form_eV": {"r²SCAN": 0.83}}, {"hop": 3, "between_forms": ["C", "A"], "atoms_that_move_A": [["O", 1.75]], "O_at_the_top": {"height_A": 2.25, "neighbours_A": {"O": [1.79, 1.9], "Hf": [2.03]}, "next_atom_beyond_those_A": 2.38, "Voronoi_volume_A3": 10.7, "Bader_charge_e": -0.7}, "levels": {"r²SCAN": {"highest_filled": {"eV": 0.1, "share_near_the_defect": 0.5}, "lowest_empty": {"eV": 2.69, "share_near_the_defect": 0.93}}}, "top_over_its_two_ends_eV": {"r²SCAN": [0.64, 0.83]}, "top_over_the_lowest_form_eV": {"r²SCAN": 0.83}}, {"hop": 4, "between_forms": ["B", "B"], "atoms_that_move_A": [["O", 1.97]], "O_at_the_top": {"height_A": 2.78, "neighbours_A": {"O": [1.78, 1.9], "Hf": [2.04]}, "next_atom_beyond_those_A": 2.38, "Voronoi_volume_A3": 10.7, "Bader_charge_e": -0.69}, "levels": {"r²SCAN": {"highest_filled": {"eV": 0.13, "share_near_the_defect": 0.58}, "lowest_empty": {"eV": 2.77, "share_near_the_defect": 0.94}}}, "top_over_its_two_ends_eV": {"r²SCAN": [0.88, 0.88]}, "top_over_the_lowest_form_eV": {"r²SCAN": 0.95}}, {"hop": 5, "between_forms": ["C", "B"], "atoms_that_move_A": [["O", 1.93]], "O_at_the_top": {"height_A": 2.2, "neighbours_A": {"O": [1.83, 1.89], "Hf": [1.98]}, "next_atom_beyond_those_A": 2.59, "Voronoi_volume_A3": 11.0, "Bader_charge_e": -0.65}, "levels": {"r²SCAN": {"highest_filled": {"eV": 0.24, "share_near_the_defect": 0.71}, "lowest_empty": {"eV": 2.82, "share_near_the_defect": 0.94}}, "HSE06": {"highest_filled": {"eV": 0.33, "share_near_the_defect": 0.73}, "lowest_empty": {"eV": 4.09, "share_near_the_defect": 0.94}}}, "top_over_its_two_ends_eV": {"r²SCAN": [0.85, 0.98]}, "top_over_the_lowest_form_eV": {"r²SCAN": 1.04}}], "lowest_route_along_[010]": {"hops_in_a_repeat": 5, "repeat_A": {"[010]": 5.18, "[001]": 5.29}, "highest_hop": 5, "migration_barrier_eV": {"r²SCAN": 1.04, "HSE06": 1.36, "DD-PBE0": 1.31, "PBEsol": 0.92}}, "lowest_route_along_[001]": {"hops_in_a_repeat": 2, "repeat_A": {"[010]": 0.0, "[001]": 5.29}, "highest_hop": 2, "migration_barrier_eV": {"r²SCAN": 0.83, "HSE06": 1.18, "DD-PBE0": 1.14, "PBEsol": 0.69}}}], "result": {"in the perfect crystal": {"migration_barrier_eV": {"r²SCAN": 0.9, "HSE06": 1.25, "DD-PBE0": 1.2, "PBEsol": 0.76}}, "along [010]": {"migration_barrier_eV": {"r²SCAN": 1.04, "HSE06": 1.36, "DD-PBE0": 1.31, "PBEsol": 0.92}}, "along [001]": {"migration_barrier_eV": {"r²SCAN": 0.83, "HSE06": 1.18, "DD-PBE0": 1.14, "PBEsol": 0.69}}, "segregation_energy_eV_negative_if_bound": {"r²SCAN": -0.03, "HSE06": -0.03, "DD-PBE0": -0.03, "PBEsol": -0.02}, "easiest_top_over_the_lowest_state_in_the_perfect_crystal_eV": {"r²SCAN": 0.8, "HSE06": 1.16, "DD-PBE0": 1.11, "PBEsol": 0.67}, "easiest_direction_less_the_perfect_crystal_eV": {"r²SCAN": -0.07, "HSE06": -0.07, "DD-PBE0": -0.07, "PBEsol": -0.07}, "agreement": "The methods agree on the sign. In r²SCAN, HSE06, DD-PBE0 and PBEsol the migration barrier is lower along the boundary. They span 0.00 eV, or 0% of the largest.", "with_the_segregation_energy_counted": {"about": "That difference plus the segregation energy is the change in the activation energy of the flux that this defect carries, while it's dilute and in equilibrium with the perfect crystal. A strongly bound one soon fills its sites, and then gains less. Another defect may carry more.", "easiest_direction_less_the_perfect_crystal_eV": {"r²SCAN": -0.1, "HSE06": -0.09, "DD-PBE0": -0.09, "PBEsol": -0.09}, "agreement": "The methods agree on the sign. In r²SCAN, HSE06, DD-PBE0 and PBEsol that flux has a lower activation energy along the boundary. They span 0.01 eV, or 10% of the largest."}, "log10_rates": {"about": "The common logarithm of (kT/h) exp(−E/kT), per second, with that migration barrier as E. The prefactor is assumed, and entropies and correlation are left out, so it may be off by a few powers of ten. It's for a defect that is already there.", "at_400_C": {"easiest direction": {"r²SCAN": 6.9, "HSE06": 4.3, "DD-PBE0": 4.6, "PBEsol": 8.0, "spread": 3.7}, "perfect crystal": {"r²SCAN": 6.4, "HSE06": 3.8, "DD-PBE0": 4.2, "PBEsol": 7.5, "spread": 3.7}}, "at_1000_C": {"easiest direction": {"r²SCAN": 10.1, "HSE06": 8.8, "DD-PBE0": 8.9, "PBEsol": 10.7, "spread": 1.9}, "perfect crystal": {"r²SCAN": 9.9, "HSE06": 8.5, "DD-PBE0": 8.7, "PBEsol": 10.4, "spread": 1.9}}}}, "structures": {"of": "the O interstitial, at the boundary, relaxed in r²SCAN", "cell_A": [[10.3634, 5.2949, 0.0], [0.0, 10.5898, 0.0], [0.0, 0.0, 30.2967]], "boundary_at_z_A": 15.15, "symbols": "Hf Hf Hf Hf Hf Hf Hf Hf Hf Hf Hf Hf Hf Hf Hf Hf O O O O O O O O O O O O O O O O Hf Hf Hf Hf Hf Hf Hf Hf Hf Hf Hf Hf Hf Hf Hf Hf Hf Hf Hf Hf Hf Hf Hf Hf Hf Hf Hf Hf Hf Hf Hf Hf Hf Hf Hf Hf Hf Hf Hf Hf Hf Hf Hf Hf Hf Hf Hf Hf Hf Hf Hf Hf Hf Hf Hf Hf Hf Hf Hf Hf Hf Hf Hf Hf Hf Hf Hf Hf Hf Hf Hf Hf Hf Hf Hf Hf Hf Hf Hf Hf O O O O O O O O O O O O O O O O O O O O O O O O O O O O O O O O O O O O O O O O O O O O O O O O O O O O O O O O O O O O O O O O O O O O O O O O O O O O O O O O O O O O O O O O O O O O O O O O O O O O O O O O O O O O O O O O O O O O O O O O O O O O O O O O O O O O O O O O O O O O O O O O O O O O O O O O O O O O O O O O O O O O O O O O O O O O O O O O O", "lowest_form_A": [[4.97, 0.0, 1.13], [2.8, 2.65, 1.13], [2.38, 0.0, 29.16], [0.21, 2.65, 29.16], [4.97, 5.3, 1.13], [2.8, 7.95, 1.13], [2.38, 5.3, 29.16], [0.21, 7.95, 29.16], [10.15, 5.3, 1.13], [7.99, 7.95, 1.13], [7.56, 5.3, 29.16], [5.4, 7.95, 29.16], [10.15, 10.6, 1.13], [7.99, 13.24, 1.13], [7.56, 10.6, 29.16], [5.4, 13.24, 29.16], [1.28, 3.95, 0.27], [1.31, 1.3, 0.27], [3.9, 1.3, 30.03], [3.87, 3.95, 30.03], [1.28, 9.24, 0.27], [1.31, 6.6, 0.27], [3.9, 6.6, 30.03], [3.87, 9.24, 30.03], [6.46, 9.24, 0.27], [6.49, 6.6, 0.27], [9.08, 6.6, 30.03], [9.05, 9.24, 30.03], [6.46, 14.54, 0.27], [6.49, 11.89, 0.27], [9.08, 11.89, 30.03], [9.05, 14.54, 30.03], [2.37, 4.36, 3.92], [0.22, 1.71, 3.92], [2.81, 1.78, 6.19], [4.96, 4.42, 6.18], [2.37, 3.52, 8.97], [0.22, 0.86, 8.97], [2.84, 0.9, 11.22], [4.97, 3.57, 11.23], [0.21, 5.33, 14.06], [2.44, 2.57, 14.04], [2.81, 5.29, 16.28], [4.99, 2.65, 16.3], [0.22, 0.94, 19.07], [2.37, 3.58, 19.07], [4.97, 3.52, 21.33], [2.81, 0.87, 21.33], [0.22, 1.78, 24.12], [2.37, 4.42, 24.12], [4.96, 4.36, 26.37], [2.81, 1.71, 26.37], [2.37, 9.65, 3.92], [0.22, 7.01, 3.92], [2.81, 7.07, 6.18], [4.96, 9.72, 6.18], [2.37, 8.81, 8.96], [0.22, 6.17, 8.96], [2.79, 6.24, 11.23], [4.97, 8.86, 11.22], [0.23, 10.6, 14.01], [2.37, 7.97, 14.01], [2.81, 10.58, 16.3], [4.97, 7.94, 16.28], [0.22, 6.23, 19.07], [2.38, 8.88, 19.08], [4.97, 8.81, 21.33], [2.81, 6.16, 21.33], [0.22, 7.07, 24.12], [2.38, 9.72, 24.12], [4.96, 9.66, 26.37], [2.81, 7.01, 26.38], [7.56, 9.65, 3.92], [5.4, 7.01, 3.92], [7.99, 7.07, 6.18], [10.14, 9.71, 6.18], [7.55, 8.8, 8.96], [5.39, 6.15, 8.96], [7.97, 6.23, 11.22], [10.13, 8.86, 11.21], [5.4, 10.58, 14.02], [7.56, 7.95, 14.01], [7.98, 10.6, 16.29], [10.15, 7.95, 16.26], [5.4, 6.23, 19.07], [7.56, 8.88, 19.07], [10.15, 8.82, 21.33], [7.99, 6.17, 21.33], [5.4, 7.07, 24.12], [7.56, 9.72, 24.12], [10.15, 9.66, 26.38], [7.99, 7.01, 26.37], [7.56, 14.95, 3.92], [5.4, 12.3, 3.92], [7.99, 12.36, 6.18], [10.14, 15.01, 6.18], [7.56, 14.1, 8.97], [5.41, 11.46, 8.97], [8.0, 11.51, 11.24], [10.15, 14.18, 11.23], [5.39, 15.88, 14.02], [7.57, 13.24, 14.02], [7.99, 15.9, 16.28], [10.15, 13.25, 16.29], [5.4, 11.52, 19.08], [7.56, 14.18, 19.08], [10.15, 14.11, 21.33], [7.99, 11.46, 21.33], [5.4, 12.37, 24.12], [7.56, 15.02, 24.12], [10.15, 14.95, 26.37], [7.99, 12.3, 26.37], [4.31, 1.72, 2.19], [3.47, 4.37, 2.19], [1.72, 2.61, 2.88], [0.87, 5.26, 2.88], [3.85, 0.35, 4.79], [3.92, 3.0, 4.79], [1.34, 0.49, 5.31], [1.26, 3.14, 5.31], [4.32, 0.88, 7.22], [3.45, 3.53, 7.22], [0.86, 4.4, 7.91], [1.73, 1.76, 7.94], [3.84, 4.8, 9.85], [3.93, 2.15, 9.83], [1.33, 4.96, 10.32], [1.27, 2.3, 10.39], [3.54, 2.6, 12.3], [4.37, 0.03, 12.25], [1.85, 0.8, 13.01], [3.92, 1.35, 14.9], [3.88, 3.98, 14.89], [1.28, 4.0, 15.38], [1.33, 1.34, 15.44], [4.32, 0.93, 17.34], [3.47, 3.57, 17.34], [1.73, 0.04, 18.04], [0.87, 2.69, 18.02], [3.93, 4.94, 19.94], [3.85, 2.3, 19.94], [1.26, 4.8, 20.46], [1.34, 2.16, 20.46], [4.32, 1.76, 22.37], [3.45, 4.41, 22.37], [0.86, 3.53, 23.08], [1.73, 0.88, 23.08], [3.93, 0.49, 24.98], [3.85, 3.14, 24.98], [1.26, 0.35, 25.51], [1.34, 3.0, 25.51], [3.46, 5.26, 27.42], [4.32, 2.61, 27.42], [0.88, 4.37, 28.11], [1.72, 1.72, 28.11], [4.31, 7.02, 2.19], [3.47, 9.66, 2.19], [1.72, 7.9, 2.88], [0.87, 10.55, 2.88], [3.85, 5.64, 4.79], [3.93, 8.29, 4.79], [1.33, 5.78, 5.31], [1.26, 8.43, 5.31], [4.32, 6.17, 7.22], [3.46, 8.82, 7.22], [0.86, 9.7, 7.92], [1.72, 7.06, 7.92], [3.86, 10.09, 9.83], [3.91, 7.44, 9.84], [1.34, 10.24, 10.35], [1.25, 7.6, 10.35], [3.46, 8.0, 12.27], [4.28, 5.31, 12.29], [0.85, 8.89, 12.97], [1.66, 6.33, 12.94], [3.89, 6.64, 14.88], [3.88, 9.3, 14.89], [1.28, 9.29, 15.42], [1.31, 6.65, 15.42], [4.31, 6.22, 17.33], [3.47, 8.86, 17.34], [1.72, 5.33, 18.02], [0.87, 7.98, 18.03], [3.93, 10.24, 19.94], [3.85, 7.59, 19.94], [1.26, 10.1, 20.47], [1.34, 7.45, 20.46], [4.32, 7.06, 22.37], [3.45, 9.71, 22.37], [0.86, 8.83, 23.08], [1.73, 6.18, 23.08], [3.93, 5.79, 24.98], [3.85, 8.43, 24.98], [1.26, 5.65, 25.51], [1.34, 8.29, 25.51], [3.46, 10.55, 27.42], [4.32, 7.9, 27.42], [0.88, 9.66, 28.11], [1.72, 7.02, 28.11], [9.49, 7.02, 2.19], [8.65, 9.66, 2.19], [6.9, 7.9, 2.88], [6.05, 10.55, 2.88], [9.03, 5.64, 4.79], [9.11, 8.29, 4.79], [6.52, 5.78, 5.31], [6.44, 8.43, 5.31], [9.5, 6.17, 7.22], [8.63, 8.82, 7.22], [6.05, 9.7, 7.92], [6.91, 7.05, 7.92], [9.03, 10.08, 9.85], [9.12, 7.45, 9.83], [6.53, 10.23, 10.36], [6.42, 7.58, 10.33], [8.49, 8.04, 12.18], [9.52, 5.38, 12.26], [6.02, 8.84, 12.99], [6.9, 6.2, 12.97], [9.08, 6.67, 14.87], [9.02, 9.33, 14.9], [6.46, 9.29, 15.42], [6.49, 6.65, 15.41], [9.49, 6.23, 17.33], [8.65, 8.87, 17.34], [6.91, 5.34, 18.02], [6.05, 7.98, 18.02], [9.11, 10.24, 19.94], [9.03, 7.59, 19.94], [6.44, 10.1, 20.47], [6.52, 7.45, 20.46], [9.5, 7.06, 22.37], [8.64, 9.71, 22.37], [6.04, 8.83, 23.08], [6.91, 6.18, 23.08], [9.11, 5.79, 24.98], [9.03, 8.43, 24.98], [6.44, 5.65, 25.51], [6.52, 8.29, 25.51], [8.64, 10.55, 27.42], [9.5, 7.9, 27.42], [6.06, 9.66, 28.11], [6.9, 7.02, 28.11], [9.49, 12.31, 2.18], [8.65, 14.96, 2.19], [6.9, 13.2, 2.88], [6.05, 15.85, 2.88], [9.03, 10.94, 4.79], [9.11, 13.59, 4.79], [6.52, 11.08, 5.31], [6.44, 13.73, 5.31], [9.49, 11.46, 7.22], [8.64, 14.12, 7.23], [6.04, 14.99, 7.93], [6.91, 12.35, 7.92], [9.03, 15.39, 9.84], [9.1, 12.73, 9.84], [6.51, 15.52, 10.36], [6.45, 12.87, 10.37], [8.65, 13.27, 12.27], [9.51, 10.58, 12.3], [6.07, 14.17, 12.96], [6.92, 11.5, 12.98], [9.1, 11.96, 14.88], [9.06, 14.61, 14.88], [6.47, 14.59, 15.42], [6.51, 11.95, 15.42], [9.49, 11.53, 17.34], [8.65, 14.18, 17.33], [6.9, 10.63, 18.04], [6.06, 13.28, 18.04], [9.11, 15.54, 19.94], [9.03, 12.89, 19.94], [6.44, 15.4, 20.46], [6.52, 12.75, 20.47], [9.5, 12.36, 22.37], [8.64, 15.0, 22.37], [6.04, 14.12, 23.08], [6.91, 11.48, 23.08], [9.11, 11.08, 24.99], [9.03, 13.73, 24.98], [6.44, 10.94, 25.51], [6.52, 13.59, 25.51], [8.64, 15.85, 27.42], [9.5, 13.2, 27.42], [6.06, 14.96, 28.11], [6.9, 12.31, 28.11], [1.36, 3.97, 12.78], [0.39, 2.93, 13.2]], "top_of_the_easiest_route_A": [[4.97, 0.0, 1.13], [2.8, 2.65, 1.13], [2.38, 0.0, 29.16], [0.21, 2.65, 29.16], [4.97, 5.3, 1.13], [2.8, 7.95, 1.13], [2.38, 5.3, 29.16], [0.21, 7.95, 29.16], [10.15, 5.3, 1.13], [7.99, 7.95, 1.13], [7.56, 5.3, 29.16], [5.4, 7.95, 29.16], [10.15, 10.6, 1.13], [7.99, 13.24, 1.13], [7.56, 10.6, 29.16], [5.4, 13.24, 29.16], [1.28, 3.95, 0.27], [1.31, 1.3, 0.27], [3.9, 1.3, 30.03], [3.87, 3.95, 30.03], [1.28, 9.24, 0.27], [1.31, 6.6, 0.27], [3.9, 6.6, 30.03], [3.87, 9.24, 30.03], [6.46, 9.24, 0.27], [6.49, 6.6, 0.27], [9.08, 6.6, 30.03], [9.05, 9.24, 30.03], [6.46, 14.54, 0.27], [6.49, 11.89, 0.27], [9.08, 11.89, 30.03], [9.05, 14.54, 30.03], [2.37, 4.36, 3.92], [0.22, 1.71, 3.92], [2.81, 1.78, 6.18], [4.97, 4.42, 6.18], [2.37, 3.52, 8.96], [0.22, 0.87, 8.97], [2.82, 0.92, 11.23], [4.97, 3.58, 11.22], [0.13, 5.24, 14.08], [2.4, 2.66, 14.02], [2.79, 5.3, 16.28], [4.97, 2.66, 16.29], [0.21, 0.94, 19.08], [2.37, 3.59, 19.08], [4.96, 3.52, 21.33], [2.8, 0.87, 21.34], [0.22, 1.78, 24.12], [2.37, 4.43, 24.12], [4.96, 4.36, 26.38], [2.81, 1.71, 26.38], [2.38, 9.65, 3.92], [0.22, 7.01, 3.92], [2.81, 7.07, 6.18], [4.97, 9.72, 6.18], [2.38, 8.82, 8.96], [0.22, 6.17, 8.95], [2.82, 6.23, 11.19], [4.97, 8.88, 11.23], [0.23, 10.62, 14.01], [2.4, 8.01, 14.04], [2.8, 10.61, 16.29], [4.97, 7.95, 16.29], [0.21, 6.23, 19.07], [2.37, 8.88, 19.07], [4.96, 8.82, 21.33], [2.81, 6.17, 21.33], [0.22, 7.07, 24.12], [2.37, 9.72, 24.12], [4.96, 9.66, 26.38], [2.81, 7.01, 26.38], [7.56, 9.65, 3.92], [5.4, 7.01, 3.92], [7.99, 7.07, 6.18], [10.14, 9.72, 6.17], [7.56, 8.82, 8.97], [5.41, 6.16, 8.96], [7.98, 6.23, 11.23], [10.14, 8.85, 11.22], [5.4, 10.6, 14.02], [7.55, 7.94, 14.01], [7.96, 10.6, 16.31], [10.15, 7.94, 16.29], [5.4, 6.23, 19.07], [7.55, 8.88, 19.08], [10.14, 8.82, 21.33], [7.99, 6.17, 21.33], [5.4, 7.07, 24.12], [7.55, 9.72, 24.12], [10.15, 9.66, 26.38], [7.99, 7.01, 26.38], [7.56, 14.95, 3.92], [5.4, 12.3, 3.92], [7.99, 12.37, 6.18], [10.15, 15.01, 6.18], [7.56, 14.1, 8.97], [5.4, 11.46, 8.97], [8.0, 11.52, 11.23], [10.16, 14.18, 11.23], [5.39, 15.89, 14.02], [7.56, 13.25, 14.02], [7.99, 15.89, 16.28], [10.15, 13.24, 16.28], [5.39, 11.53, 19.09], [7.56, 14.18, 19.07], [10.14, 14.11, 21.33], [7.99, 11.46, 21.33], [5.4, 12.37, 24.12], [7.55, 15.02, 24.12], [10.15, 14.95, 26.38], [7.99, 12.3, 26.37], [4.31, 1.72, 2.19], [3.47, 4.37, 2.19], [1.72, 2.61, 2.87], [0.87, 5.26, 2.87], [3.85, 0.35, 4.79], [3.93, 3.0, 4.79], [1.34, 0.49, 5.31], [1.26, 3.14, 5.31], [4.32, 0.88, 7.22], [3.46, 3.53, 7.22], [0.86, 4.41, 7.9], [1.73, 1.76, 7.93], [3.85, 4.8, 9.83], [3.93, 2.16, 9.83], [1.33, 4.96, 10.3], [1.27, 2.3, 10.37], [3.46, 2.68, 12.27], [4.37, 0.06, 12.25], [1.84, 0.82, 13.02], [3.91, 1.37, 14.89], [3.88, 4.01, 14.9], [1.25, 3.99, 15.47], [1.32, 1.35, 15.44], [4.31, 0.94, 17.34], [3.46, 3.58, 17.34], [1.73, 0.05, 18.04], [0.86, 2.69, 18.04], [3.92, 4.95, 19.94], [3.84, 2.3, 19.95], [1.25, 4.81, 20.47], [1.33, 2.16, 20.47], [4.32, 1.77, 22.37], [3.45, 4.41, 22.37], [0.86, 3.53, 23.08], [1.73, 0.89, 23.08], [3.92, 0.49, 24.99], [3.85, 3.14, 24.99], [1.25, 0.35, 25.51], [1.33, 3.0, 25.51], [3.46, 5.26, 27.42], [4.31, 2.61, 27.42], [0.88, 4.37, 28.11], [1.72, 1.72, 28.11], [4.31, 7.02, 2.19], [3.47, 9.66, 2.19], [1.72, 7.9, 2.88], [0.87, 10.55, 2.88], [3.85, 5.64, 4.79], [3.93, 8.29, 4.79], [1.34, 5.79, 5.31], [1.26, 8.43, 5.31], [4.32, 6.18, 7.22], [3.46, 8.82, 7.22], [0.87, 9.71, 7.92], [1.73, 7.06, 7.92], [3.85, 10.09, 9.84], [3.92, 7.44, 9.83], [1.34, 10.24, 10.36], [1.26, 7.61, 10.34], [3.46, 8.01, 12.26], [4.33, 5.36, 12.26], [0.87, 8.88, 12.97], [1.64, 6.43, 12.87], [3.89, 6.66, 14.87], [3.88, 9.32, 14.89], [1.29, 9.3, 15.43], [1.31, 6.64, 15.38], [4.3, 6.22, 17.33], [3.46, 8.88, 17.33], [1.72, 5.34, 18.03], [0.87, 7.98, 18.02], [3.92, 10.24, 19.94], [3.84, 7.6, 19.94], [1.25, 10.1, 20.47], [1.33, 7.46, 20.46], [4.32, 7.06, 22.37], [3.45, 9.71, 22.37], [0.86, 8.83, 23.08], [1.73, 6.18, 23.08], [3.92, 5.79, 24.99], [3.85, 8.44, 24.99], [1.25, 5.65, 25.51], [1.33, 8.29, 25.51], [3.46, 10.55, 27.42], [4.31, 7.9, 27.42], [0.88, 9.66, 28.11], [1.72, 7.02, 28.11], [9.49, 7.02, 2.19], [8.65, 9.66, 2.18], [6.9, 7.9, 2.88], [6.05, 10.55, 2.88], [9.03, 5.64, 4.79], [9.11, 8.29, 4.79], [6.52, 5.79, 5.31], [6.44, 8.43, 5.31], [9.5, 6.18, 7.22], [8.64, 8.82, 7.22], [6.05, 9.7, 7.93], [6.92, 7.06, 7.93], [9.03, 10.1, 9.84], [9.12, 7.46, 9.84], [6.53, 10.24, 10.36], [6.43, 7.58, 10.35], [8.55, 8.01, 12.22], [9.53, 5.37, 12.26], [6.04, 8.86, 12.98], [6.91, 6.2, 12.97], [9.07, 6.66, 14.89], [9.01, 9.31, 14.9], [6.45, 9.3, 15.43], [6.48, 6.65, 15.42], [9.49, 6.21, 17.34], [8.64, 8.87, 17.34], [6.9, 5.34, 18.02], [6.04, 7.99, 18.03], [9.1, 10.24, 19.94], [9.02, 7.59, 19.95], [6.43, 10.1, 20.47], [6.51, 7.45, 20.46], [9.5, 7.06, 22.38], [8.63, 9.71, 22.37], [6.04, 8.83, 23.08], [6.91, 6.18, 23.08], [9.11, 5.79, 24.99], [9.03, 8.44, 24.99], [6.44, 5.65, 25.51], [6.52, 8.29, 25.51], [8.64, 10.55, 27.42], [9.5, 7.9, 27.42], [6.06, 9.66, 28.11], [6.9, 7.02, 28.11], [9.49, 12.31, 2.18], [8.65, 14.96, 2.19], [6.91, 13.2, 2.88], [6.05, 15.85, 2.88], [9.03, 10.94, 4.78], [9.11, 13.59, 4.79], [6.52, 11.08, 5.31], [6.44, 13.73, 5.31], [9.49, 11.47, 7.21], [8.64, 14.12, 7.22], [6.05, 15.0, 7.92], [6.91, 12.35, 7.93], [9.03, 15.39, 9.84], [9.11, 12.74, 9.84], [6.52, 15.53, 10.36], [6.45, 12.88, 10.37], [8.65, 13.28, 12.28], [9.5, 10.58, 12.29], [6.04, 14.16, 12.97], [6.92, 11.51, 12.98], [9.07, 11.96, 14.89], [9.06, 14.6, 14.88], [6.47, 14.59, 15.42], [6.49, 11.95, 15.42], [9.49, 11.52, 17.33], [8.65, 14.16, 17.33], [6.9, 10.64, 18.04], [6.05, 13.28, 18.04], [9.1, 15.54, 19.94], [9.03, 12.89, 19.94], [6.44, 15.4, 20.46], [6.52, 12.75, 20.47], [9.5, 12.36, 22.37], [8.63, 15.0, 22.37], [6.04, 14.12, 23.08], [6.91, 11.48, 23.08], [9.11, 11.08, 24.99], [9.03, 13.73, 24.99], [6.44, 10.94, 25.51], [6.52, 13.59, 25.51], [8.64, 15.85, 27.42], [9.5, 13.2, 27.42], [6.06, 14.96, 28.11], [6.9, 12.31, 28.11], [1.68, 4.64, 12.9], [0.58, 3.1, 13.1]]}, "run_times": ["search for forms and paths on the learned potential PET-MAD (289 atoms): 4,528 s on 16 vCPUs (Intel Xeon).", "r²SCAN relaxations of forms, paths and saddles in the DFT code, 41 runs (241 to 289 atoms): 250 to 15,871 s each on 16 vCPUs (AMD EPYC, AMD EPYC 9755, Intel Xeon, Intel Xeon 6975P-C, Intel Xeon Platinum 8375C, Intel Xeon Platinum 8488C).", "search for forms and paths on the learned potential PET-MAD, 19 runs (241 to 289 atoms): 4 to 14,063 s each on 8 vCPUs (AMD EPYC, AMD EPYC 9755, Intel Xeon).", "r²SCAN single point, with a search for lower electronic states, in the DFT code, 10 runs (289 atoms): 1,069 to 2,780 s each on 32 vCPUs (AMD EPYC 9755).", "HSE06 stresses of the perfect crystal, for its lattice, in the DFT code (12 atoms): 42 s on 16 vCPUs (AMD EPYC).", "HSE06 single point, with a search for lower electronic states, in the DFT code, 6 runs (241 to 289 atoms): 81 to 147 s each on one H100.", "r²SCAN electronic permittivity of the perfect crystal (12 atoms): 29 s on 16 vCPUs (AMD EPYC).", "DD-PBE0 stresses of the perfect crystal, for its lattice, in the DFT code (12 atoms): 34 s on 16 vCPUs (AMD EPYC).", "DD-PBE0 single point, with a search for lower electronic states, in the DFT code, 6 runs (241 to 289 atoms): 100 to 194 s each on one H100.", "PBEsol stresses of the perfect crystal, for its lattice, in the DFT code (12 atoms): 10 s on 16 vCPUs (AMD EPYC).", "PBEsol single point, with a search for lower electronic states, in the DFT code, 5 runs (241 to 289 atoms): 16 to 23 s each on one H100.", "r²SCAN single point, with a search for lower electronic states, in the DFT code (288 atoms): 37 s on one H200.", "PBEsol single point, with a search for lower electronic states, in the DFT code, 2 runs (240 to 288 atoms): 21 to 22 s each on one H200.", "r²SCAN band edges of the perfect crystal (12 atoms): 5 s on 16 vCPUs (AMD EPYC).", "HSE06 band edges of the perfect crystal (12 atoms): 14 s on 16 vCPUs (AMD EPYC).", "DD-PBE0 band edges of the perfect crystal (12 atoms): 16 s on 16 vCPUs (AMD EPYC).", "PBEsol band edges of the perfect crystal (12 atoms): 4 s on 16 vCPUs (AMD EPYC).", "r²SCAN single point, with a search for lower electronic states, in the DFT code, 6 runs (240 to 241 atoms): 25 to 39 s each on one H100.", "HSE06 single point, with a search for lower electronic states, in the DFT code (240 atoms): 86 s on one H200.", "DD-PBE0 single point, with a search for lower electronic states, in the DFT code (240 atoms): 99 s on one H200."]}